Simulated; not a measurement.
{"formula": "FeIn(AsO4)2", "space_group": "I-4m2", "property": "Bader charges", "method": {"name": "r²SCAN+U (U = 2.5 eV on Fe), with Bader's analysis of the density", "program": "our DFT code", "known_error": "In our tests on over 100 crystals, our DFT code's and VASP's mean charges of an element differed by 0.01 e in the median, and by about 0.3 e at most, in perchlorates, where our DFT code's match a calculation with all the electrons."}, "notes": ["A Bader charge is not an oxidation state: in a salt it's usually smaller, and in an alloy it also counts how the atoms share the space.", "Our own script averages the atoms' charges, and gives any maximum of the density on a bond between two like atoms of a non-metal or metalloid to those atoms.", "The remaining notes are on the crystal's structure and ground state.", "In our tests on oxides, the gap in r²SCAN with a U missed measured ones by 0.5 eV on average, and was about as often too wide as too narrow.", "r²SCAN+U can choose the wrong magnetic order, or give one to a crystal that really has none."], "values": {"mean_charges_e": {"Fe": 2.04, "In": 2.14, "As": 2.82, "O": -1.23}, "mean_basin_volumes_Å3": {"Fe": 7.8, "In": 10.4, "As": 7.7, "O": 13.0}}, "structure": {"cell": {"a": 6.682, "c": 6.151}, "sites": [["Fe", "2a", 0, 0, 0], ["In", "2c", 0, 0.5, 0.25], ["As", "2b", 0, 0, 0.5], ["As", "2d", 0, 0.5, 0.75], ["O", "8i", 0.1832, 0, 0.6878], ["O", "8i", 0.3087, 0, 0.0694]], "relaxed_in": "r²SCAN+U (U = 2.5 eV on Fe)", "starting_structure": "a calculated one from the Alexandria database"}, "ground_state": {"method": "r²SCAN+U", "program": "our DFT code", "energy_above_hull_meV_per_atom": 75, "magnetic_order": "antiferromagnetic"}, "run_times": {"this_property": ["Our DFT code, r²SCAN+U single point with Bader charges (24 atoms, 128 k-points, spin-polarised): 47 s on 16 vCPUs (AMD EPYC)."]}}